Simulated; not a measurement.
{"formula": "Gd2Co7B3", "space_group": "P6/mmm", "property": "magnetic ground state among collinear orders", "method": {"name": "r²SCAN", "program": "dft", "known_error": "On metals of V to Ni other than oxides and halides in our tests, it told rightly whether a magnet has a net moment or is an antiferromagnet in 82 of 96, made strong magnets' net moments 14% too large on average, and gave moments to 13 of 22 that have no magnetic order. Its competing phases and elements may have used any of our builds. Put on one zero, their energies agreed within 0.13 meV per atom in nine of ten, but about one magnetic run in fifty ended in another state."}, "notes": ["The moments are spins alone, and a site's is that within a sphere whose radius is about 0.4 of its atom's shortest bond.", "A label such as Gd1 counts that element's sites, in the structure's order.", "The polarisation is averaged over about 0.1 eV.", "Moments that are too large can reverse the polarisation's sign, as they do in iron.", "r²SCAN puts the magnetic metals Cr, Fe and Co too low in energy beside many of their compounds, so one that has been made can seem unstable, most of all where that element is among its competing phases.", "In our tests r²SCAN made most magnetic metals' net moments too large, a few by over half. A weak moment can be several times too large, and even a large one may not be real."], "caution": "Some of these results are doubtful; see the notes after them.", "structure": {"cell": {"a": 5.061, "c": 12.584}, "sites": [["Gd", "1a", 0, 0, 0], ["Gd", "1b", 0, 0, 0.5], ["Gd", "2e", 0, 0, 0.2639], ["Co", "2c", "1/3", "2/3", 0], ["Co", "6i", 0.5, 0, 0.1538], ["Co", "6i", 0.5, 0, 0.3854], ["B", "2d", "1/3", "2/3", 0.5], ["B", "4h", "1/3", "2/3", 0.2714]], "relaxed_in": "r²SCAN", "starting_structure": "a calculated one from the Open Quantum Materials Database"}, "values": {"magnetic_order": "ferrimagnetic", "kind_of_order_is_decided_in_this_method": false, "net_moment_μB_per_formula_unit": 1.4, "magnetisation_T": 0.12, "site_moments_μB": {"Gd1": 7.3, "Gd2": -6.98, "Gd3": 7.15, "Co1": -1.96, "Co2": -1.42, "Co3": -0.2}, "list_of_orders": [{"order": "the ground state's order (spins opposed in none of the Co1–Co2 pairs at 2.42 Å, all of the Gd2–Gd3 pairs at 2.97 Å, none of the Gd1–Gd3 pairs at 3.30 Å, all of the Gd1–Gd2 pairs at 6.27 Å and all of the Co2–Gd3 pairs at 2.88 Å)", "energy_meV_per_magnetic_atom": -54}, {"order": "spins opposed in none of the Co1–Co2 pairs at 2.42 Å, none of the Gd2–Gd3 pairs at 2.97 Å, none of the Gd1–Gd3 pairs at 3.30 Å, none of the Gd1–Gd2 pairs at 6.27 Å and all of the Co2–Gd3 pairs at 2.88 Å", "energy_meV_per_magnetic_atom": -54}, {"order": "spins opposed in none of the Co1–Co2 pairs at 2.42 Å, half of the Gd2–Gd3 pairs at 2.97 Å, half of the Gd1–Gd3 pairs at 3.30 Å, none of the Gd1–Gd2 pairs at 6.27 Å and half of the Co2–Gd3 pairs at 2.88 Å", "energy_meV_per_magnetic_atom": -38}, {"order": "parallel spins", "energy_meV_per_magnetic_atom": 0}, {"order": "spins opposed in all of the Co1–Co2 pairs at 2.42 Å, none of the Gd2–Gd3 pairs at 2.97 Å, all of the Gd1–Gd3 pairs at 3.30 Å, all of the Gd1–Gd2 pairs at 6.27 Å and all of the Co2–Gd3 pairs at 2.88 Å (1.0 to 1.3 μB on Co)", "energy_meV_per_magnetic_atom": 114}]}, "measured": ["Measured: saturation moment per atom 0.688 μB.", "Measured: saturation moment per atom 0.875 μB.", "Measured: saturation moment per atom 0.817 μB."], "ground_state": {"method": "r²SCAN", "program": "dft", "energy_above_hull_meV_per_atom": 38}, "notes_on_the_results": {"notes": ["By their coarse meshes of k-points, the list's energies can be several meV off.", "The magnetic order is undecided, since the lowest states are too close to rank with confidence. One of them has a net moment of 8.5 μB per formula unit, and the values are for another. Gd spins are opposed in all of the Gd2–Gd3 pairs at 2.97 Å and in none of the Gd1–Gd3 pairs at 3.32 Å.", "This is the lowest state found from 63 collinear starts. The list's distances and energies, per magnetic atom, are from rougher runs with fewer k-points, on the structure relaxed from parallel spins. With the two compared states relaxed and with the full k-points, this state lies 51 meV per magnetic atom below parallel spins. The list leaves out further states, from −37 up. The atoms that count as magnetic here are all of the Gd and 4/7 of the Co."]}}